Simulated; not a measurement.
{"formula": "Na3USe4", "space_group": "Cmmm", "property": "refractive index and optical absorption", "method": {"name": "r²SCAN+rVV10 by independent particles, moved to HSE06's gap, without excitons, local fields, phonons or spin–orbit coupling", "program": "dft", "known_error": "We have no test on magnets, and in our tests on 54 other crystals with direct gaps over 1.2 eV, it missed the refractive index measured below the gap by 3% on average."}, "notes": ["In a magnet one shift for all transitions is crude, and those within an ion's own shell, which colour many such crystals, are missing. With uranium, spin–orbit coupling could lower the edge by anything from almost nothing to about 1.2 eV, and no value from this spectrum is corrected for that. If p, d or f levels of uranium form a band edge, spin–orbit coupling mixes them, which can brighten a weak or forbidden transition, though not one that parity forbids, and can shrink the spread between polarisations. r²SCAN+rVV10 misplaces the f levels of uranium, so the transitions from or to them are unreliable.", "Spin–orbit coupling, which is left out, splits a partly filled f shell, and may change the gap and this spectrum markedly.", "The onsets share the error of HSE06's gap. We have no test on such magnets, and in our tests on four magnetic dioxides of actinides HSE06 missed the measured gap by 0.3 eV on average.", "The remaining notes are on the crystal's structure and ground state.", "A partly filled 5f shell has several states in r²SCAN, and a calculation can end in one that is up to 0.1 eV per atom above the lowest, with another gap and another ranking of the magnetic orders.", "The ground state's moments on uranium are the spins alone, without the orbital moments that spin–orbit coupling brings. The real moments on uranium, and their order, may be quite different, or they may vanish.", "r²SCAN puts the filled 5f levels of uranium too high and the empty ones too low, so the real gap may be much wider than r²SCAN's.", "With spin–orbit coupling a gap in r²SCAN+rVV10 is usually too narrow, so it needn't be nearer the real one than the gap without.", "r²SCAN+rVV10 can choose the wrong magnetic order, or give one to a crystal that really has none."], "caution": "Some of these results are doubtful; see the notes after them.", "values": {"refractive_index_at_long_wavelengths": 2.42, "electronic_permittivity": 5.87, "refractive_index_at_589_nm": 2.75, "refractive_index_at_589_nm_by_polarisation": {"along a": 2.48, "along b": 2.89, "along c": 2.87}, "birefringence_at_long_wavelengths": 0.329, "birefringence_at_589_nm": 0.415, "abbe_number": null, "onset_of_direct_absorption_at_1_per_μm_eV": 1.92, "onset_above_band_gap_eV": 0.15, "onset_of_direct_absorption_at_10_per_μm_eV": 2.48, "direct_absorption_at_589_nm_per_μm": 2.2, "efficiency_of_an_ideal_solar_cell_0.5_μm_thick_by_direct_absorption_percent": 21.8}, "structure": {"cell": {"a": 8.314, "b": 11.568, "c": 4.19}, "sites": [["Na", "2a", 0, 0, 0], ["Na", "4f", 0.25, 0.25, 0.5], ["U", "2b", 0.5, 0, 0], ["Se", "4h", 0.2711, 0, 0.5], ["Se", "4i", 0, 0.2695, 0]], "relaxed_in": "r²SCAN+rVV10", "starting_structure": "a calculated one, made by putting other elements into a structure from the Materials Project or the Crystallography Open Database and relaxing it with the learned potential PET-OMat"}, "ground_state": {"method": "r²SCAN+rVV10", "program": "dft", "energy_above_hull_meV_per_atom": 27, "magnetic_order": "antiferromagnetic"}, "notes_on_the_results": {"notes": ["Every transition is moved up by 0.86 eV, which makes the least direct gap 1.85 eV, as in HSE06. The band gap in HSE06 is 1.77 eV, and without phonons nothing is absorbed between the two.", "The transition across r²SCAN+rVV10's least direct gap is forbidden or nearly so: its Kane energy 2|p|²/m is under 0.01 eV. The first transition at that point whose mean Kane energy is 1 eV or more lies 2.95 eV higher.", "Some polarisation reaches 1 per μm at 1.88 eV, and at 2.16 eV all of them do, a spread of 0.28 eV. By axis, it is first reached at 2.01 eV along a, 1.88 eV along b and 2.16 eV along c.", "Up to 9 eV, the mean ε₂, smoothed by 0.1 eV, has peaks of 4.8 at 3.4 eV, 5.6 at 4.4 eV, 6.0 at 5.7 eV and 5.9 at 8.4 eV.", "Light of 589 nm lies above the direct gap, so the index there is the real part of a complex one, which we haven't tested and which can change fast with the wavelength. The mean index rises by 0.1758 from 656 to 486 nm, for an Abbe number of 10.0, which doesn't count, since the crystal absorbs at or near those wavelengths.", "Sunlight (AM1.5G) offers 20.5 mA/cm² above the band gap of 1.77 eV, of which a film 500 nm thick on a mirror, with no reflection at its front, absorbs 16.2 by direct transitions. With only the radiative loss of a perfect absorber with that gap, a film's efficiency would be 21.8%.", "The remaining notes are on the crystal's structure and ground state.", "The crystal lies 27 meV per atom above another structure of this formula, one from Alexandria in space group P2/c."]}, "run_times": {"this_property": ["HSE06 single point with band energies, 2 runs (16 atoms, 3×3×3 k-mesh, bands at 9 k-points, spin-polarised): 8.1 to 11 min each on 16 vCPUs (Intel Xeon).", "PBEsol+U single point, 2 runs (16 atoms, 8 k-points, spin-polarised): 10 to 12 s each on 4 vCPUs (AMD EPYC).", "PBEsol+U search for the lowest filling of the orbitals (16 atoms, 8 k-points, spin-polarised, light settings): 48 s on 4 vCPUs (AMD EPYC).", "r²SCAN+rVV10 single point with independent-particle optics, 2 runs (16 atoms, 128 k-points, spin-polarised): 53 s (1 k-point for the optics, 49 empty bands) and 14 min (98 empty bands, k·p interpolation between the k-points) on 16 vCPUs (Intel Xeon).", "Together these used 9.2 vCPU-hours."]}}